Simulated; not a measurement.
{"formula": "Ba2YCu3O6F", "space_group": "Pmmm", "property": "relaxed structure and formation energy", "method": {"name": "r²SCAN+U (U = 3 eV on Cu)", "program": "dft", "known_error": "On oxides, oxysalts and halides of mono- and divalent Cu in our tests, each left out of the fit of its elements' energies, it missed measured formation enthalpies by 0.02 eV per atom on average. Its competing phases and elements may have used any of our builds. Put on one zero, their energies agreed within 0.13 meV per atom in nine of ten, but about one magnetic run in fifty ended in another state."}, "notes": ["A learned potential took the relaxation's first steps, and DFT finished it. No distortion of lower symmetry was looked for, except any that an order of spins or orbitals brings, so the crystal may be unstable against one.", "The hull is built from a list of measured and predicted phases of these elements, in the same method. Most of those were relaxed by a learned potential and then loosely by DFT, which in a few left the potential's cell as it was.", "The energies of the metals with a U, and of O₂, F₂ and Cl₂, each have a shift that is fitted to measured formation enthalpies.", "A label such as Cu1 counts that element's sites, in the structure's order.", "Our list of phases has no other structure of this formula, so none was compared.", "The relaxed crystal is itself among the listed phases, one from the Materials Project.", "Its gap is called direct or indirect in the zone of the magnetic cell, which is twice as large as the crystal's primitive cell and folds its bands.", "In our tests on ten oxides and oxychlorides of divalent Cu, the gap in r²SCAN with a U missed measured ones by 0.4 eV on average, and was from 1.0 too narrow to 0.4 too wide.", "r²SCAN+U can choose the wrong magnetic order, or give one to a crystal that really has none."], "caution": "Some of these results are doubtful; see the notes after them.", "values": {"formation_energy_eV_per_atom": -2.258, "energy_above_hull_meV_per_atom": 64, "band_gap_eV": 1.11, "gap_is_direct": false, "least_direct_gap_eV": 1.22, "density_g_per_cm3": 6.23, "volume_Å3_per_atom": 13.72, "magnetic_order": "antiferromagnetic", "kind_of_order_is_decided_in_this_method": true, "net_moment_μB_per_formula_unit": 0.0, "dimensions_of_bonding": 3, "is_polar": false, "nearest_neighbours_Å": {"Cu–O": 1.86, "Cu–F": 1.97, "Y–O": 2.39, "Ba–O": 2.78}, "neighbours": {"Ba": "8 O (4 at 2.78, 2 at 2.89 and 2 at 2.95 Å) and 2 F at 3.01 Å", "Y": "8 O (4 at 2.39 and 4 at 2.43 Å) [YO₈ cube]", "Cu1": "2 O at 1.86 Å and 2 F at 1.97 Å [CuO₂F₂ square]", "Cu2": "5 O (2 at 1.92, 2 at 1.98 and 1 at 2.44 Å) [CuO₅ square pyramid]", "O1 and O2": "2 Cu at 1.92 to 1.98 Å (166 to 168° apart), 2 Y at 2.39 to 2.43 Å and 2 Ba at 2.89 to 2.95 Å", "O3": "2 Cu at 1.86 and 2.44 Å (180° apart) and 4 Ba at 2.78 Å", "F": "2 Cu at 1.97 Å (180° apart) and 4 Ba at 3.01 Å"}, "shortest_distances_of_other_pairs_Å": {"Y–Cu": 3.2, "Cu–Cu": 3.29, "Ba–Cu": 3.37, "Ba–Y": 3.61, "Ba–Ba": 3.81, "Y–Y": 3.81}, "lowest_mixture_of_other_formulas": [{"formula": "BaY2CuO5", "space_group": "Pnma", "share_of_atoms": 0.346, "formation_energy_eV_per_atom": -3.066, "structure_is_from": "the Materials Project"}, {"formula": "BaCuO2", "space_group": "Cmcm", "share_of_atoms": 0.308, "formation_energy_eV_per_atom": -1.914, "structure_is_from": "the Materials Project"}, {"formula": "CuO", "space_group": "C2/c", "share_of_atoms": 0.231, "formation_energy_eV_per_atom": -0.813, "structure_is_from": "the Materials Project"}, {"formula": "BaF2", "space_group": "Fm-3m", "share_of_atoms": 0.115, "formation_energy_eV_per_atom": -4.197, "structure_is_from": "the Materials Project"}], "energy_above_that_mixture_meV_per_atom": 64}, "structure": {"cell": {"a": 3.808, "b": 3.944, "c": 11.876}, "sites": [["Ba", "2q", 0, 0, 0.3037], ["Y", "1a", 0, 0, 0], ["Cu", "1h", 0.5, 0.5, 0.5], ["Cu", "2t", 0.5, 0.5, 0.1385], ["O", "2r", 0, 0.5, 0.1191], ["O", "2s", 0.5, 0, 0.1212], ["O", "2t", 0.5, 0.5, 0.3436], ["F", "1d", 0.5, 0, 0.5]], "relaxed_in": "r²SCAN+U (U = 3 eV on Cu)", "before_relaxation": {"source": "a calculated one from the Alexandria database", "space_group": "Pmmm", "cell": {"a": 3.817, "b": 3.996, "c": 12.048}, "sites": [["Ba", "2q", 0, 0, 0.3058], ["Y", "1a", 0, 0, 0], ["Cu", "1h", 0.5, 0.5, 0.5], ["Cu", "2t", 0.5, 0.5, 0.1379], ["O", "2r", 0, 0.5, 0.1169], ["O", "2s", 0.5, 0, 0.122], ["O", "2t", 0.5, 0.5, 0.3446], ["F", "1d", 0.5, 0, 0.5]]}}, "notes_on_the_results": {"notes": ["Through its 8 O and 2 F, Ba shares faces with 4 Ba, 1 Y and 4 Cu, edges with 1 Ba and 4 Cu, and corners with 6 Ba and 4 Y. Through its 8 O, Y shares faces with 2 Ba, edges with 4 Y and 8 Cu, and corners with 8 Ba. Through its 2 O and 2 F, Cu1 shares edges with 8 Ba, and corners with 4 Cu (Cu–F/O–Cu 180°). Through its 5 O, Cu2 shares faces with 4 Ba, edges with 4 Y, and corners with 5 Cu (Cu–O–Cu 166 to 180°).", "The formation energy is relative to bcc Ba, hcp Y (ferromagnetic in r²SCAN, unlike the real metal; the moments lower that metal by about 40 meV per Y atom), Cu's fitted energy, O₂'s fitted energy and F₂'s fitted energy.", "Occupations of the d shells' natural orbitals, out of 1 for each spin, with U = 3 eV on Cu: Cu1, majority 1.00 × 3, 0.99, 0.95 and minority 1.00 × 3, 0.97, 0.41; Cu2, majority 1.00 × 3, 0.98, 0.97 and minority 1.00 × 3, 0.97, 0.43.", "The electrons with a U may settle in several states, and this is the lowest that a search found in this cell."]}, "run_times": {"relaxation_and_ground_state": ["The learned potential PET-MAD, first guess at the structure, which DFT may not use (13 atoms): 10 s on 4 vCPUs (AMD EPYC).", "r²SCAN+U single point, 8 runs: from 14 s (13 atoms, 96 k-points, light settings) to 29 s (26 atoms, 25 k-points, spin-polarised, light settings) on 4 vCPUs (AMD EPYC), summing to 3.0 min.", "r²SCAN+U single point, 17 runs (spin-polarised): from 10 s (26 atoms, 48 k-points, light settings) to 30 s (26 atoms, 100 k-points) on 16 vCPUs (AMD EPYC), summing to 5.1 min.", "r²SCAN+U search for the lowest filling of the orbitals, 2 runs (spin-polarised, light settings): 17 s (26 atoms, 9 k-points) and 57 s (13 atoms, 12 k-points) on 4 vCPUs (AMD EPYC).", "r²SCAN+U relaxation, 3 runs (spin-polarised): from 35 s (13 atoms, 200 k-points, 8 steps) to 39 s (26 atoms, 48 k-points, 7 steps) on 16 vCPUs (AMD EPYC), summing to 1.8 min.", "r²SCAN+U single point with band energies, 2 runs (26 atoms, 100 k-points, spin-polarised): 33 s (bands at 23 k-points) and 45 s (bands at 46 k-points) on 16 vCPUs (AMD EPYC).", "Together these used 2.5 vCPU-hours."]}}